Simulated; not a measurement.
{"reaction": "[TaO(OH)₃(H₂O)₂] + C₆H₉NO₆ ⇌ [Ta(C₆H₆NO₆)(OH)₂(H₂O)] + 3 H₂O", "what": "Exchange of hydroxide, oxide or water for C₆H₉NO₆, to give Ta(V) with 1 × nitrilotriacetate, at a net charge of 0", "ligand": {"name": "nitrilotriacetate", "as_a_neutral_molecule": "C₆H₉NO₆", "SMILES_without_its_movable_protons,_and_with_its_donors_numbered": "[N:1](CC([O-:4])=[O:5])(CC([O-:6])=[O:7])CC([O-:2])=[O:3]"}, "about": "An equilibrium in water at 25 °C and infinite dilution, of the sort that decides what wet etches, cleans and polishes dissolve and keep in solution. A complex here has one central atom, and is given in its lowest form found, with whatever number of bound waters that has. Ions and ligands are crossed to fill series, so many of these species would really precipitate, polymerise or react further, or form too slowly to be seen, and none of that is considered.", "series": ["Exchange of hydroxide, oxide or water for C₆H₉NO₆, to give M(V) with 1 × nitrilotriacetate, at a net charge of 0", "Exchange of hydroxide, oxide or water for L, with a charge of 0, to give Ta(V) with 1 × L, at a net charge of 0", "Exchange of hydroxide, oxide or water for C₆H₉NO₆, to give Ta(V) with n × nitrilotriacetate, at a net charge of 0", "Exchange of hydroxide, oxide or water for C₆H₉NO₆, to give Ta(V) with 1 × nitrilotriacetate, at a net charge of q"], "method": {"solvent": "There are two models of the water, both inside a continuum. The fuller one gives each solute 12 explicit outer waters, beyond any that are bound to its centre. The other has no outer waters. The continuum has no hydrogen bonds, and hydrates small or highly charged ions too weakly, so without outer waters a reaction that neutralises charge is often too favourable by many powers of ten.", "structures": "The learned potential OrbMol-v2, with a cheap continuum and corrections from DFT, searched the number of bound waters, the donors, the protons' places, the shape and the conformation. The lowest forms were then relaxed in B3LYP-D4 by PySCF, in C-PCM water with SMD's radii, with def2-SVP on H to F, def2-TZVP on heavier atoms (less the main groups' f functions), and diffuse functions on N, chalcogens and halogens. They were ranked by their free energy in ωB97M-V, the main method, less 8 kJ/mol for each bound water, which is our estimate of its gain from outer waters. The lowest was given outer waters, as were any close second and any likely form with one or two more bound waters, which may last only among outer ones. The lowest of those was then taken, by that method and the potential's vibrations, or by DFT's own where those were in doubt. It's used in every method. The model with no outer waters uses the form from which that cluster was begun, which needn't be its own lowest. Except under its clusters, a species is described below as it is with no outer waters.", "outer_waters": "The learned potential searched about 250 arrangements of the outer waters on that form, and B3LYP-D4 relaxed the whole of the likeliest cluster in which the solute keeps its protons and ligands. Its vibrations are from one-sided differences of DFT's forces, less the potential's estimate of their anharmonic error. A solute X has the chemical potential of X(H₂O)₁₂, less that of (H₂O)₁₂ at a twelfth of the liquid's concentration. One minimum so stands for the liquid's many arrangements. Bound waters may come off as it relaxes, which leaves more than 12 outer ones, and those further ones are subtracted at water's own chemical potential. The solute's conformation isn't searched again among the waters, so it may keep an inner hydrogen bond that they would really open. A free ligand, or an ion with only water's ligands, usually has the mean of two or three independent searches. Any CCSD(T) value with outer waters is ωB97M-V's, plus what CCSD(T) changes in the reaction without them, in which each proton is for this counted as H₃O⁺ less H₂O. There is none if a species has another form among the waters.", "free_energies": "All methods share the terms for nuclear motion: a rigid rotor with B3LYP-D4's unscaled harmonic vibrations, from differences of its forces, with Grimme's free-rotor entropy for modes under about 100 cm⁻¹. Small imaginary wavenumbers, which waters' nearly free turns often give, count as real. The terms include the spin's multiplicity and the symmetry number, which for a complex and its clusters is that of its donors on the nearest ideal polyhedron, halved if it's chiral and its ligand isn't. A linear complex has the whole molecule's, if that is larger. Other forms, conformers and orbital degeneracy aren't counted. Solutes are at 1 mol/L, and water is the pure liquid.", "stand_ins": "So it searched again, with a closed-shell element standing in for the centre, for the outer waters of [TaO(OH)₃(H₂O)₂], and for the outer waters of [Ta(C₆H₆NO₆)(OH)₂(H₂O)]. DFT relaxed both results with the real element, and the second was taken if it was clearly lower or a new form.", "open_forms": "Where one of the free ligand's lowest forms was closed by a hydrogen bond from an acidic OH, its open conformers were searched too, and the lowest was also given outer waters, unless it lay far higher.", "energies": "Final energies are single points by PySCF, in the def2-TZVPD basis with density fitting, in SMD's continuum of water at 25 °C, with SMD18's radii for Br and I and at least 2 Å for each metal. Elements past Kr have def2's scalar-relativistic core potentials, and there is no other relativity, no spin–orbit coupling and no counterpoise correction. The second continuum is C-PCM, with 1.2 times the van der Waals radii (1.32 Å for H, and at least 2.4 Å for metals) and no surface tensions. The values in a vacuum are on the same structures. There most ions with two or more negative charges don't bind their last electrons, which only the basis holds in.", "water": "With outer waters, a water molecule's chemical potential is the step from (H₂O)₁₂ to (H₂O)₁₃, by the means of about 16 searches of each. Without them, it's that of one molecule in the continuum, at 55.34 mol/L.", "properties": "Charges, spins and Wiberg's bond orders are of ωB97M-V's orbitals in SMD, in intrinsic atomic orbitals that are built on the free atoms' Hartree–Fock orbitals. The frontier levels are that calculation's too, where the lowest empty one is often a diffuse state, and the dipole is about the centre of mass.", "tests": "Of 464 species that were searched again with twice the starts, 13 came out over 14 kJ/mol lower with outer waters, which is 2.5 powers of ten in a constant, and 13 as much higher. The largest fall was 25 kJ/mol. Of 925 searches of outer waters on ions that had several, 1 ended over 25 kJ/mol above their middle one, or the lower of two. Such a stray is left out, but wouldn't be noticed in a complex with a ligand, which nearly always has only one. In 189 reactions with no outer waters, ωB97M-V/def2-QZVPPD was 2.9 kJ/mol from the main method on average (4.2% of their free energies' mean size). In 189 reactions with no outer waters, ωB97M-V by Psi4 was 0.9 kJ/mol from the main method on average (1.3% of their free energies' mean size).", "runs": "The runs below include those on rival forms, whose warnings needn't apply to the forms that are used."}, "doubts": ["Some of these results are doubtful; see the notes after them."], "results": [{"model": "with 12 outer waters", "equation": "[TaO(OH)₃(H₂O)₂] + C₆H₉NO₆ ⇌ [Ta(C₆H₆NO₆)(OH)₂(H₂O)] + 3 H₂O", "known_error": "We found too few measured constants of this sort to check it. As a rough guide, this is the check of our binding constants. Against 553 binding constants that were measured, or follow from measured constants, ωB97M-V's values with 12 outer waters were 2.5 powers of ten off on average (50% of their mean size), with a mean error of +1.8.", "scatter": "Independent searches of one solute's outer waters scatter by about 6 kJ/mol, which here is a standard deviation of about 1.4 in the value.", "log₁₀ K of exchange": {"ωB97M-V": 11.4, "PBE0-D3(BJ)": 11.5, "r²SCAN-D4": 9.5}, "agreement": "The 3 methods agree in sign, and span 2.0, or 18% of ωB97M-V's value. They share the structures and the model of the water, whose errors aren't in that spread."}, {"model": "with no outer waters", "equation": "[TaO(OH)₃(H₂O)₂] + C₆H₉NO₆ ⇌ [Ta(C₆H₆NO₆)(OH)₂(H₂O)] + 3 H₂O", "known_error": "We found too few measured constants of this sort to check it. As a rough guide, this is the check of our binding constants. Against 553 binding constants that were measured, or follow from measured constants, ωB97M-V's values with no outer waters were 9.3 powers of ten off on average (185% of their mean size), with a mean error of +9.3.", "log₁₀ K of exchange": {"ωB97M-V": 16.9, "PBE0-D3(BJ)": 16.7, "r²SCAN-D4": 15.2, "LC-ωPBE-D3(BJ)": 18.4}, "agreement": "The 4 methods agree in sign, and span 3.2, or 19% of ωB97M-V's value. They share the structures and the model of the water, whose errors aren't in that spread.", "in_another_continuum": {"ωB97M-V in C-PCM": 20.7}}], "free_energy's_parts_kJ_per_mol": {"ωB97M-V energy in a vacuum": -236.9, "ωB97M-V SMD solvation": 175.8, "B3LYP-D4 nuclear motion, with spin and symmetry": -35.3, "total with no outer waters": -96.3, "ωB97M-V change to the model with outer waters": 31.5, "total with 12 outer waters": -64.9}, "species": [{"species": "[TaO(OH)₃(H₂O)₂]", "spin": "singlet", "coordination_number": 6, "shape": "distorted octahedral", "opposite_each_other": ["H₂O and O", "H₂O and OH", "OH and OH"], "bonds_to_the_centre": [{"donor": "O", "B3LYP-D4_lengths_Å": [1.771], "ωB97M-V_bond_orders": [1.7]}, {"donor": "OH", "B3LYP-D4_lengths_Å": [1.96, 1.98, 1.981], "ωB97M-V_bond_orders": [0.83, 0.78, 0.77]}, {"donor": "H₂O", "B3LYP-D4_lengths_Å": [2.268, 2.445], "ωB97M-V_bond_orders": [0.3, 0.19]}], "ωB97M-V_charges_e": {"Ta": 1.89, "OH, on average": -0.46, "H₂O, on average": 0.16, "O": -0.81}, "most_positive_proton": {"on": "O", "ωB97M-V_charge_e": 0.441, "B3LYP-D4_bond_length_Å": 0.971}, "ωB97M-V_levels_eV": {"highest filled": -10.552, "lowest empty": 0.612}, "ωB97M-V_dipole_D": 18.75, "ωB97M-V_SMD_solvation_energy_kJ_per_mol": -246.6, "B3LYP-D4_zero_point_energy_kJ_per_mol": 237.2, "symmetry_number": 1, "searched": {"relaxations by the learned potential": 264, "constitutions ranked by DFT": 14, "forms that DFT began to relax": 7}, "other_forms": [{"form": "[Ta(OH)₅(H₂O)]", "spin": "singlet", "shape": "octahedral", "donors": {"OH": 5, "H₂O": 1}, "free_energy_above_it_with_no_outer_waters_kJ_per_mol": {"ωB97M-V": -6.3, "PBE0-D3(BJ)": -4.6, "r²SCAN-D4": -7.1, "LC-ωPBE-D3(BJ)": -8.1}}, {"form": "[Ta(OH)₅]", "spin": "singlet", "shape": "trigonal bipyramidal", "donors": {"OH": 5}, "free_energy_above_it_with_no_outer_waters_kJ_per_mol": {"ωB97M-V": 4.1, "PBE0-D3(BJ)": -0.4, "r²SCAN-D4": 3.8, "LC-ωPBE-D3(BJ)": -0.5}}], "forms_compared_with_outer_waters": {"about": "Each is from its own search, and as DFT left it. Their free energies are by ωB97M-V and the learned potential's vibrations, and are unsure by about 10 kJ/mol. ", "forms": [{"form": "[TaO(OH)₃(H₂O)₂]", "spin": "singlet", "shape": "octahedral", "donors": {"OH": 3, "H₂O": 2, "O": 1}, "free_energy_kJ_per_mol": 0}, {"form": "[Ta(OH)₅(H₂O)]", "spin": "singlet", "shape": "octahedral", "donors": {"OH": 5, "H₂O": 1}, "free_energy_kJ_per_mol": 1}]}, "its_clusters_with_outer_waters": [{"hydrogen_bonds_given_to_the_outer_waters": 6, "hydrogen_bonds_taken_from_them": 4, "ωB97M-V_charge_on_them_e": 0.1, "B3LYP-D4_bonds_to_the_centre_Å": {"O": [1.796], "OH": [1.96, 1.962, 2.007], "H₂O": [2.196, 2.381]}, "ωB97M-V_chemical_potential_less_that_with_no_outer_waters_kJ_per_mol": -24.8}, {"hydrogen_bonds_given_to_the_outer_waters": 7, "hydrogen_bonds_taken_from_them": 6, "ωB97M-V_charge_on_them_e": 0.1, "B3LYP-D4_bonds_to_the_centre_Å": {"O": [1.787], "OH": [1.928, 1.988, 2.009], "H₂O": [2.242, 2.423]}, "ωB97M-V_chemical_potential_less_that_with_no_outer_waters_kJ_per_mol": -14.5}]}, {"species": "C₆H₉NO₆", "spin": "singlet", "the_ligands'_movable_protons_are_on": {"amine N": 1, "carboxyl O": 2}, "most_positive_proton": {"on": "O", "ωB97M-V_charge_e": 0.44, "B3LYP-D4_bond_length_Å": 0.978}, "ωB97M-V_most_negative_donor's_charge_e": -0.74, "ωB97M-V_levels_eV": {"highest filled": -10.055, "lowest empty": 0.799}, "ωB97M-V_dipole_D": 18.08, "ωB97M-V_SMD_solvation_energy_kJ_per_mol": -207.7, "B3LYP-D4_zero_point_energy_kJ_per_mol": 438.0, "symmetry_number": 1, "searched": {"relaxations by the learned potential": 792, "constitutions ranked by DFT": 6, "forms that DFT began to relax": 19}, "other_forms": [{"form": "C₆H₉NO₆", "spin": "singlet", "the_ligands'_movable_protons_are_on": {"carboxyl O": 3}, "conformation": "closed by a hydrogen bond from an acidic OH to another of its oxygens", "free_energy_above_it_with_no_outer_waters_kJ_per_mol": {"ωB97M-V": -0.8, "PBE0-D3(BJ)": -2.8, "r²SCAN-D4": 4.7, "LC-ωPBE-D3(BJ)": -1.5}}], "forms_compared_with_outer_waters": {"about": "Each is from its own search, and as DFT left it. Their free energies are by ωB97M-V and the learned potential's vibrations, and are unsure by about 10 kJ/mol. ", "forms": [{"form": "C₆H₉NO₆", "spin": "singlet", "the_ligands'_movable_protons_are_on": {"amine N": 1, "carboxyl O": 2}, "free_energy_kJ_per_mol": 0}, {"form": "C₆H₉NO₆", "spin": "singlet", "the_ligands'_movable_protons_are_on": {"carboxyl O": 3}, "conformation": "closed by a hydrogen bond from an acidic OH to another of its oxygens", "free_energy_kJ_per_mol": 10}]}, "its_clusters_with_outer_waters": [{"hydrogen_bonds_given_to_the_outer_waters": 2, "hydrogen_bonds_taken_from_them": 4, "ωB97M-V_charge_on_them_e": 0.02, "ωB97M-V_chemical_potential_less_that_with_no_outer_waters_kJ_per_mol": -20.0}, {"hydrogen_bonds_given_to_the_outer_waters": 2, "hydrogen_bonds_taken_from_them": 4, "ωB97M-V_charge_on_them_e": 0.05, "ωB97M-V_chemical_potential_less_that_with_no_outer_waters_kJ_per_mol": -14.6}, {"hydrogen_bonds_given_to_the_outer_waters": 2, "hydrogen_bonds_taken_from_them": 4, "ωB97M-V_charge_on_them_e": 0.06, "ωB97M-V_chemical_potential_less_that_with_no_outer_waters_kJ_per_mol": -15.2}]}, {"species": "[Ta(C₆H₆NO₆)(OH)₂(H₂O)]", "spin": "singlet", "coordination_number": 7, "shape": "pentagonal bipyramidal", "opposite_each_other": ["H₂O and carboxyl O of C₆H₆NO₆", "OH and carboxyl O of C₆H₆NO₆"], "bonds_to_the_centre": [{"donor": "carboxyl O of C₆H₆NO₆", "B3LYP-D4_lengths_Å": [2.031, 2.073, 2.117], "ωB97M-V_bond_orders": [0.6, 0.57, 0.51]}, {"donor": "amine N of C₆H₆NO₆", "B3LYP-D4_lengths_Å": [2.404], "ωB97M-V_bond_orders": [0.37]}, {"donor": "OH", "B3LYP-D4_lengths_Å": [1.89, 1.954], "ωB97M-V_bond_orders": [1.04, 0.89]}, {"donor": "H₂O", "B3LYP-D4_lengths_Å": [2.199], "ωB97M-V_bond_orders": [0.39]}], "ωB97M-V_charges_e": {"Ta": 1.98, "C₆H₆NO₆": -1.54, "OH, on average": -0.34, "H₂O": 0.25}, "most_positive_proton": {"on": "O", "ωB97M-V_charge_e": 0.452, "B3LYP-D4_bond_length_Å": 0.972}, "ωB97M-V_levels_eV": {"highest filled": -10.464, "lowest empty": 0.325}, "ωB97M-V_dipole_D": 9.36, "ωB97M-V_SMD_solvation_energy_kJ_per_mol": -186.1, "B3LYP-D4_zero_point_energy_kJ_per_mol": 483.7, "symmetry_number": 0.5, "searched": {"relaxations by the learned potential": 308, "constitutions ranked by DFT": 32, "forms that DFT began to relax": 9}, "other_forms": [{"form": "[Ta(C₆H₆NO₆)(OH)₂(H₂O)₂]", "spin": "singlet", "shape": "dodecahedral", "donors": {"amine N of C₆H₆NO₆": 1, "carboxyl O of C₆H₆NO₆": 3, "OH": 2, "H₂O": 2}, "free_energy_above_it_with_no_outer_waters_kJ_per_mol": {"ωB97M-V": 20.2, "PBE0-D3(BJ)": 27.2, "r²SCAN-D4": 19.9, "LC-ωPBE-D3(BJ)": 27.4}}, {"form": "[Ta(C₆H₆NO₆)(OH)₂]", "spin": "singlet", "shape": "octahedral", "donors": {"amine N of C₆H₆NO₆": 1, "carboxyl O of C₆H₆NO₆": 3, "OH": 2}, "free_energy_above_it_with_no_outer_waters_kJ_per_mol": {"ωB97M-V": 13.2, "PBE0-D3(BJ)": 6.8, "r²SCAN-D4": 14.4, "LC-ωPBE-D3(BJ)": 8.6}}], "B3LYP-D4_harmonic_wavenumbers_cm⁻¹": "23 53 71 85 101 124 158 170 191 203 227 228 250 273 279 290 302 308 330 338 344 360 372 393 409 431 500 527 534 545 576 601 640 645 659 705 726 732 746 752 924 944 966 973 980 989 1033 1114 1129 1226 1285 1294 1301 1309 1338 1347 1358 1384 1417 1424 1453 1518 1701 1712 1726 3078 3082 3085 3142 3145 3147 3720 3790 3812 3819", "B3LYP-D4_atoms_Å": "Ta 0.000 0.000 0.000; N -2.226 0.705 0.574; C -2.158 1.399 1.882; C -1.121 0.729 2.764; O -0.201 0.084 2.105; O -1.136 0.831 3.985; C -2.692 1.600 -0.510; C -2.168 1.082 -1.836; O -1.100 0.334 -1.725; O -2.680 1.371 -2.908; C -3.092 -0.513 0.658; C -2.321 -1.820 0.607; O -1.069 -1.710 0.243; O -2.861 -2.888 0.850; H -3.139 1.438 2.374; H -1.812 2.431 1.721; H -2.257 2.600 -0.363; H -3.786 1.697 -0.523; H -3.702 -0.490 1.571; H -3.788 -0.533 -0.193; O 1.203 -0.722 -1.360; O 1.789 -0.794 1.002; O 0.475 1.829 0.042; H 0.873 -0.685 -2.272; H 0.211 2.655 0.473; H 2.616 -0.899 0.501; H 1.991 -0.533 1.917", "forms_compared_with_outer_waters": {"about": "Each is from its own search, and as DFT left it. Their free energies are by ωB97M-V and the learned potential's vibrations, and are unsure by about 10 kJ/mol. ", "forms": [{"form": "[Ta(C₆H₆NO₆)(OH)₂(H₂O)]", "spin": "singlet", "shape": "pentagonal bipyramidal", "donors": {"amine N of C₆H₆NO₆": 1, "carboxyl O of C₆H₆NO₆": 3, "OH": 2, "H₂O": 1}, "free_energy_kJ_per_mol": 0}, {"form": "[Ta(C₆H₆NO₆)(OH)₂(H₂O)₂]", "spin": "singlet", "shape": "dodecahedral", "donors": {"amine N of C₆H₆NO₆": 1, "carboxyl O of C₆H₆NO₆": 3, "OH": 2, "H₂O": 2}, "free_energy_kJ_per_mol": 16}]}, "its_clusters_with_outer_waters": [{"hydrogen_bonds_given_to_the_outer_waters": 4, "hydrogen_bonds_taken_from_them": 7, "ωB97M-V_charge_on_them_e": 0.08, "B3LYP-D4_bonds_to_the_centre_Å": {"carboxyl O of C₆H₆NO₆": [2.069, 2.081, 2.162], "amine N of C₆H₆NO₆": [2.433], "OH": [1.883, 1.935], "H₂O": [2.135]}, "ωB97M-V_chemical_potential_less_that_with_no_outer_waters_kJ_per_mol": -31.9}], "the_first_cluster's_B3LYP-D4_atoms_Å": "Ta 0.000 0.000 0.000; N -2.352 0.132 0.608; C -2.428 0.496 2.041; C -1.308 -0.180 2.795; O -0.303 -0.534 2.073; O -1.359 -0.341 4.022; C -2.971 1.165 -0.251; C -2.328 1.114 -1.620; O -1.144 0.580 -1.638; O -2.875 1.575 -2.620; C -2.968 -1.205 0.360; C -1.952 -2.312 0.138; O -0.753 -1.920 -0.170; O -2.285 -3.492 0.205; H -3.405 0.247 2.479; H -2.268 1.578 2.150; H -2.752 2.160 0.163; H -4.062 1.050 -0.317; H -3.640 -1.484 1.182; H -3.577 -1.167 -0.556; O 1.220 -0.345 -1.461; O 1.884 -0.328 0.948; O 0.048 1.810 0.516; H 0.935 -0.324 -2.417; H 0.185 2.196 1.446; H 2.763 -0.313 0.460; H 2.042 -0.041 1.897; O -3.027 -2.711 4.531; H -2.510 -3.317 3.950; H -2.556 -1.862 4.463; O -1.415 2.433 4.818; H -1.519 1.462 4.795; H -1.099 2.630 5.713; O -1.333 1.300 -4.909; H -1.887 1.444 -4.105; H -0.990 2.177 -5.137; O 0.628 -0.426 -4.071; H 1.422 -0.248 -4.597; H -0.048 0.224 -4.391; O 1.052 -1.189 5.061; H 0.142 -0.909 4.800; H 1.095 -1.107 6.025; O 2.314 0.540 3.402; H 3.242 0.691 3.636; H 1.950 -0.079 4.088; O 4.214 -0.459 -0.283; H 4.913 -0.695 0.345; H 3.967 -1.307 -0.733; O -1.518 -4.391 2.889; H -0.643 -3.936 2.907; H -1.838 -4.243 1.980; O 2.905 -2.589 -1.379; H 2.203 -1.903 -1.423; H 2.720 -3.096 -0.553; O 2.541 -4.042 0.963; H 3.414 -4.154 1.369; H 1.984 -3.633 1.669; O 0.856 -2.951 2.846; H 1.136 -2.678 3.741; H 0.495 -2.117 2.477; O 0.591 2.680 2.901; H 1.230 1.980 3.164; H -0.131 2.629 3.571"}], "notes_on_the_results": {"doubts": ["C₆H₉NO₆: In a cluster with outer waters: It has an imaginary wavenumber of 108i cm⁻¹, which was counted as real, so it may not be a minimum."]}, "run_times": ["a search by a learned potential (OrbMol-v2, with a cheap continuum), with single points by B3LYP-D4 in C-PCM water in PySCF, 2 runs (3 to 14 atoms): 18 to 81 s each on 8 vCPUs (AMD EPYC, Intel Xeon).", "relaxation of the likeliest forms by B3LYP-D4 in C-PCM water, in PySCF, 4 runs (14 to 22 atoms): 387 to 639 s each on 8 vCPUs (AMD EPYC).", "a search by a learned potential (OrbMol-v2, with a cheap continuum), with single points and forces by B3LYP-D4 in C-PCM water in PySCF (20 atoms): 181 s on 8 vCPUs (AMD EPYC).", "relaxation of the likeliest forms by B3LYP-D4 in C-PCM water, in PySCF, 2 runs (3 to 11 atoms): 17 to 43 s each on 4 vCPUs (AMD EPYC, Intel Xeon).", "vibrations by B3LYP-D4 in C-PCM water, in PySCF, 2 runs (3 to 11 atoms): 5 to 230 s each on 4 vCPUs (AMD EPYC, Intel Xeon).", "def2-TZVPD single points in PySCF, in four functionals in SMD water, and in ωB97M-V also in C-PCM and a vacuum, 14 runs (3 to 22 atoms): 11 to 1,012 s each on 4 vCPUs (AMD EPYC).", "vibrations by B3LYP-D4 in C-PCM water, in PySCF, 6 runs (14 to 27 atoms): 143 to 1,801 s each on 16 vCPUs (AMD EPYC, Intel Xeon).", "a search for forms with more bound waters by a learned potential (OrbMol-v2, with a cheap continuum), with single points by B3LYP-D4 in C-PCM water in PySCF (17 atoms): 41 s on 8 vCPUs (AMD EPYC).", "a search of outer waters by a learned potential (OrbMol-v2, with a cheap continuum), 12 runs (50 to 66 atoms): 566 to 1,704 s each on 32 vCPUs (AMD EPYC, Intel Xeon).", "relaxation with outer waters by B3LYP-D4 in C-PCM water, in PySCF, 14 runs (50 to 58 atoms): 409 to 1,399 s each on 16 vCPUs (AMD EPYC, Intel Xeon).", "a search of outer waters by a learned potential (OrbMol-v2, with a cheap continuum), with a closed-shell stand-in for the centre, 6 runs (50 to 66 atoms): 758 to 2,611 s each on 32 vCPUs (AMD EPYC, Intel Xeon).", "def2-TZVPD single points in PySCF, in three functionals in SMD water, 4 runs (50 atoms): 920 to 1,145 s each on 16 vCPUs (AMD EPYC).", "vibrations with outer waters by B3LYP-D4 in C-PCM water, in PySCF, 17 runs (50 to 63 atoms): 1,331 to 3,903 s each on 32 vCPUs (AMD EPYC, Intel Xeon).", "a search by a learned potential (OrbMol-v2, with a cheap continuum), with single points by B3LYP-D4 in C-PCM water in PySCF, 2 runs (22 atoms): 309 to 352 s each on 16 vCPUs (AMD EPYC).", "a search by a learned potential (OrbMol-v2, with a cheap continuum), with single points and forces by B3LYP-D4 in C-PCM water in PySCF, 2 runs (22 to 36 atoms): 370 to 1,168 s each on 16 vCPUs (AMD EPYC).", "def2-TZVPD single points in PySCF, in three functionals in SMD water, 7 runs (58 to 63 atoms): 867 to 1,286 s each on 32 vCPUs (AMD EPYC, Intel Xeon).", "relaxation of the likeliest forms by B3LYP-D4 in C-PCM water, in PySCF (30 atoms): 1,556 s on 16 vCPUs (AMD EPYC).", "def2-TZVPD single points in PySCF, in four functionals in SMD water, and in ωB97M-V also in C-PCM and a vacuum, 4 runs (24 to 30 atoms): 806 to 1,306 s each on 8 vCPUs (AMD EPYC, Intel Xeon).", "vibrations by B3LYP-D4 in C-PCM water, in PySCF (30 atoms): 1,149 s on 32 vCPUs (AMD EPYC).", "relaxation with outer waters by B3LYP-D4 in C-PCM water, in PySCF, 4 runs (63 to 66 atoms): 855 to 1,627 s each on 32 vCPUs (AMD EPYC).", "def2-TZVPD single points in PySCF, in three functionals in SMD water (66 atoms): 1,247 s on 60 vCPUs (AMD EPYC)."]}